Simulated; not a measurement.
{"reaction": "[Cu(H₂O)₄]⁺ + HS⁻ ⇌ [Cu(HS)(H₂O)] + 3 H₂O", "what": "Binding of HS⁻, to give Cu(I) with 1 × sulfide, at a net charge of 0", "ligand": {"name": "sulfide", "as_a_neutral_molecule": "H₂S", "SMILES_without_its_movable_protons,_and_with_its_donors_numbered": "[S-2:1]"}, "about": "An equilibrium in water at 25 °C and infinite dilution, of the sort that decides what wet etches, cleans and polishes dissolve and keep in solution. A complex here has one central atom, and is given in its lowest form found, with whatever number of bound waters that has. Ions and ligands are crossed to fill series, so many of these species would really precipitate, polymerise or react further, or form too slowly to be seen, and none of that is considered.", "series": ["Binding of HS⁻, to give M(I) with 1 × sulfide, at a net charge of 0", "Binding of L, with a charge of −1, to give Cu(I) with 1 × L, at a net charge of 0", "Binding of HS⁻, to give Cu(I) with n × sulfide, at a net charge of +1 − n"], "method": {"solvent": "There are two models of the water, both inside a continuum. The fuller one gives each solute 12 explicit outer waters, beyond any that are bound to its centre. The other has no outer waters. The continuum has no hydrogen bonds, and hydrates small or highly charged ions too weakly, so without outer waters a reaction that neutralises charge is often too favourable by many powers of ten.", "structures": "The learned potential OrbMol-v2, with a cheap continuum and corrections from DFT, searched the number of bound waters, the donors, the protons' places, the shape and the conformation. The lowest forms were then relaxed in B3LYP-D4 by PySCF, in C-PCM water with SMD's radii, with def2-SVP on H to F, def2-TZVP on heavier atoms (less the main groups' f functions), and diffuse functions on N, chalcogens and halogens. They were ranked by their free energy in ωB97M-V, the main method, less 8 kJ/mol for each bound water, which is our estimate of its gain from outer waters. The lowest was given outer waters, as were any close second and any likely form with one or two more bound waters, which may last only among outer ones. The lowest of those was then taken, by that method and the potential's vibrations, or by DFT's own where those were in doubt. It's used in every method. The model with no outer waters uses the form from which that cluster was begun, which needn't be its own lowest. Except under its clusters, a species is described below as it is with no outer waters.", "outer_waters": "The learned potential searched about 250 arrangements of the outer waters on that form, and B3LYP-D4 relaxed the whole of the likeliest cluster in which the solute keeps its protons and ligands. Its vibrations are from one-sided differences of DFT's forces, less the potential's estimate of their anharmonic error. A solute X has the chemical potential of X(H₂O)₁₂, less that of (H₂O)₁₂ at a twelfth of the liquid's concentration. One minimum so stands for the liquid's many arrangements. Bound waters may come off as it relaxes, which leaves more than 12 outer ones, and those further ones are subtracted at water's own chemical potential. The solute's conformation isn't searched again among the waters, so it may keep an inner hydrogen bond that they would really open. A free ligand, or an ion with only water's ligands, usually has the mean of two or three independent searches. Any CCSD(T) value with outer waters is ωB97M-V's, plus what CCSD(T) changes in the reaction without them, in which each proton is for this counted as H₃O⁺ less H₂O. There is none if a species has another form among the waters.", "free_energies": "All methods share the terms for nuclear motion: a rigid rotor with B3LYP-D4's unscaled harmonic vibrations, from differences of its forces, with Grimme's free-rotor entropy for modes under about 100 cm⁻¹. Small imaginary wavenumbers, which waters' nearly free turns often give, count as real. The terms include the spin's multiplicity and the symmetry number, which for a complex and its clusters is that of its donors on the nearest ideal polyhedron, halved if it's chiral and its ligand isn't. A linear complex has the whole molecule's, if that is larger. Other forms, conformers and orbital degeneracy aren't counted. Solutes are at 1 mol/L, and water is the pure liquid.", "energies": "Final energies are single points by PySCF, in the def2-TZVPD basis with density fitting, in SMD's continuum of water at 25 °C, with SMD18's radii for Br and I and at least 2 Å for each metal. Elements past Kr have def2's scalar-relativistic core potentials, and there is no other relativity, no spin–orbit coupling and no counterpoise correction. The second continuum is C-PCM, with 1.2 times the van der Waals radii (1.32 Å for H, and at least 2.4 Å for metals) and no surface tensions. The values in a vacuum are on the same structures. There most ions with two or more negative charges don't bind their last electrons, which only the basis holds in. CCSD(T) is a composite estimate of its basis limit in a vacuum, with ωB97M-V's solvation energy added: Hartree–Fock in quadruple zeta, MP2's correlation extrapolated from triple and quadruple zeta (both by PySCF), and Psi4's DLPNO-CCSD(T) less its local MP2 in triple zeta, with its normal cut-offs, but for a tight one on pairs and looser ones on triples. The bases are jun-cc-pV(n+d)Z for H, B to F and Al to Cl, cc-pwCVnZ for the d block, and aug-cc-pwCVnZ less its highest diffuse shell for the heavier p block, with core potentials from Cu on. The d block's outer cores and the heavier p block's d shells are correlated, and other cores are frozen. On 14 small reactions of ours, the local approximation was 0.014 eV (0.6% of their mean size) from canonical CCSD(T) on average, and at most 0.04 eV (3%), and bound every complex a little too weakly.", "water": "With outer waters, a water molecule's chemical potential is the step from (H₂O)₁₂ to (H₂O)₁₃, by the means of about 16 searches of each. Without them, it's that of one molecule in the continuum, at 55.34 mol/L.", "properties": "Charges, spins and Wiberg's bond orders are of ωB97M-V's orbitals in SMD, in intrinsic atomic orbitals that are built on the free atoms' Hartree–Fock orbitals. The frontier levels are that calculation's too, where the lowest empty one is often a diffuse state, and the dipole is about the centre of mass.", "tests": "Of 464 species that were searched again with twice the starts, 13 came out over 14 kJ/mol lower with outer waters, which is 2.5 powers of ten in a constant, and 13 as much higher. The largest fall was 25 kJ/mol. Of 925 searches of outer waters on ions that had several, 1 ended over 25 kJ/mol above their middle one, or the lower of two. Such a stray is left out, but wouldn't be noticed in a complex with a ligand, which nearly always has only one. In 189 reactions with no outer waters, ωB97M-V/def2-QZVPPD was 2.9 kJ/mol from the main method on average (4.2% of their free energies' mean size). In 189 reactions with no outer waters, ωB97M-V by Psi4 was 0.9 kJ/mol from the main method on average (1.3% of their free energies' mean size).", "runs": "The runs below include those on rival forms, whose warnings needn't apply to the forms that are used."}, "results": [{"model": "with 12 outer waters", "equation": "[Cu(H₂O)₄]⁺ + HS⁻ ⇌ [Cu(HS)(H₂O)] + 3 H₂O", "known_error": "Against 553 binding constants that were measured, or follow from measured constants, ωB97M-V's values with 12 outer waters were 2.5 powers of ten off on average (50% of their mean size), with a mean error of +1.8. The other methods' average misses were: PBE0-D3(BJ) 3.3, r²SCAN-D4 2.9, CCSD(T) 2.5 (on 131). Between like-charged cases that differ only in the ion or the ligand, the 2741 changes were off by 67% of their measured mean size, and 92% of the 1754 of a power of ten or more had the right sign. Within one oxidation state, the 2708 changes were off by 67% of their measured mean size, and 92% of the 1736 of a power of ten or more had the right sign. The check of ωB97M-V, whose marks were 2 powers of ten, 50% and 85%, was missed. For the 270 with a ligand that we class, like this one, as binding by one donor, the mean error was +0.3, with a standard deviation of 1.9. For the 47 with this case's charges, the mean error was +0.0, with a standard deviation of 2.1. For the 5 with this ion, the mean error was −1.1, with a standard deviation of 1.3. For the 2 with this ligand, the mean error was −2.1.", "scatter": "Independent searches of one solute's outer waters scatter by about 6 kJ/mol, which here is a standard deviation of about 1.4 in the value.", "log₁₀ K of binding": {"ωB97M-V": 9.8, "PBE0-D3(BJ)": 11.7, "r²SCAN-D4": 12.2, "CCSD(T)": 14.6}, "agreement": "The 4 methods agree in sign, and span 4.8, or 49% of ωB97M-V's value. They share the structures and the model of the water, whose errors aren't in that spread."}, {"model": "with no outer waters", "equation": "[Cu(H₂O)₄]⁺ + HS⁻ ⇌ [Cu(HS)(H₂O)] + 3 H₂O", "known_error": "Against 553 binding constants that were measured, or follow from measured constants, ωB97M-V's values with no outer waters were 9.3 powers of ten off on average (185% of their mean size), with a mean error of +9.3. The other methods' average misses were: PBE0-D3(BJ) 10.0, r²SCAN-D4 10.1, LC-ωPBE-D3(BJ) 10.4, CCSD(T) 9.1 (on 188). Between like-charged cases that differ only in the ion or the ligand, the 2741 changes were off by 121% of their measured mean size, and 93% of the 1754 of a power of ten or more had the right sign. Within one oxidation state, the 2708 changes were off by 120% of their measured mean size, and 93% of the 1736 of a power of ten or more had the right sign. The check of ωB97M-V, whose marks were 2 powers of ten, 50% and 85%, was missed. For the 270 with a ligand that we class, like this one, as binding by one donor, the mean error was +6.9, with a standard deviation of 5.1. For the 47 with this case's charges, the mean error was +7.4, with a standard deviation of 4.2. For the 5 with this ion, the mean error was +1.9, with a standard deviation of 2.8. For the 2 with this ligand, the mean error was +5.8.", "log₁₀ K of binding": {"ωB97M-V": 19.4, "PBE0-D3(BJ)": 21.3, "r²SCAN-D4": 21.7, "LC-ωPBE-D3(BJ)": 21.9, "CCSD(T)": 24.2}, "agreement": "The 5 methods agree in sign, and span 4.8, or 25% of ωB97M-V's value. They share the structures and the model of the water, whose errors aren't in that spread.", "in_another_continuum": {"ωB97M-V in C-PCM": 15.6}}], "free_energy's_parts_kJ_per_mol": {"ωB97M-V energy in a vacuum": -447.4, "ωB97M-V SMD solvation": 372.6, "B3LYP-D4 nuclear motion, with spin and symmetry": -36.1, "total with no outer waters": -110.9, "ωB97M-V change to the model with outer waters": 54.9, "total with 12 outer waters": -56.0}, "species": [{"species": "[Cu(H₂O)₄]⁺", "spin": "singlet", "coordination_number": 4, "shape": "tetrahedral", "bonds_to_the_centre": [{"donor": "H₂O", "B3LYP-D4_lengths_Å": [2.13, 2.135, 2.158, 2.171], "ωB97M-V_bond_orders": [0.12, 0.11, 0.1, 0.1]}], "ωB97M-V_charges_e": {"Cu": 0.76, "H₂O, on average": 0.06}, "most_positive_proton": {"on": "O", "ωB97M-V_charge_e": 0.43, "B3LYP-D4_bond_length_Å": 0.97}, "ωB97M-V_levels_eV": {"highest filled": -8.526, "lowest empty": 0.333}, "ωB97M-V_dipole_D": 4.19, "ωB97M-V_SMD_solvation_energy_kJ_per_mol": -285.2, "CCSD_T1_diagnostic": 0.0129, "B3LYP-D4_zero_point_energy_kJ_per_mol": 247.7, "B3LYP-D4_symmetric_stretch_of_the_bonds_to_the_centre_cm⁻¹": 277, "symmetry_number": 12, "searched": {"relaxations by the learned potential": 264, "constitutions ranked by DFT": 9, "forms that DFT began to relax": 6}, "other_forms": [{"form": "[Cu(H₂O)₃]⁺", "spin": "singlet", "shape": "T-shaped", "donors": {"H₂O": 3}, "free_energy_above_it_with_no_outer_waters_kJ_per_mol": {"ωB97M-V": -3.2, "PBE0-D3(BJ)": -3.8, "r²SCAN-D4": -4.4, "LC-ωPBE-D3(BJ)": -6.5}}, {"form": "[Cu(H₂O)₂]⁺", "spin": "singlet", "shape": "linear", "donors": {"H₂O": 2}, "free_energy_above_it_with_no_outer_waters_kJ_per_mol": {"ωB97M-V": -0.9, "PBE0-D3(BJ)": -2.3, "r²SCAN-D4": 0.8, "LC-ωPBE-D3(BJ)": -6.2}}], "forms_compared_with_outer_waters": {"about": "Each is from its own search, and as DFT left it. Their free energies are by ωB97M-V and the learned potential's vibrations, and are unsure by about 10 kJ/mol. ", "forms": [{"form": "[Cu(H₂O)₄]⁺", "spin": "singlet", "shape": "tetrahedral", "donors": {"H₂O": 4}, "free_energy_kJ_per_mol": 0}, {"form": "[Cu(H₂O)₃]⁺", "spin": "singlet", "shape": "trigonal planar", "donors": {"H₂O": 3}, "free_energy_kJ_per_mol": 6}]}, "its_clusters_with_outer_waters": [{"hydrogen_bonds_given_to_the_outer_waters": 8, "hydrogen_bonds_taken_from_them": 4, "ωB97M-V_charge_on_them_e": 0.31, "B3LYP-D4_bonds_to_the_centre_Å": {"H₂O": [2.062, 2.175, 2.176, 2.201]}, "ωB97M-V_chemical_potential_less_that_with_no_outer_waters_kJ_per_mol": -1.8}, {"hydrogen_bonds_given_to_the_outer_waters": 8, "hydrogen_bonds_taken_from_them": 4, "ωB97M-V_charge_on_them_e": 0.32, "B3LYP-D4_bonds_to_the_centre_Å": {"H₂O": [2.064, 2.183, 2.183, 2.208]}, "ωB97M-V_chemical_potential_less_that_with_no_outer_waters_kJ_per_mol": -3.8}]}, {"species": "HS⁻", "spin": "singlet", "most_positive_proton": {"on": "S", "ωB97M-V_charge_e": 0.054, "B3LYP-D4_bond_length_Å": 1.35}, "ωB97M-V_most_negative_donor's_charge_e": -1.05, "ωB97M-V_levels_eV": {"highest filled": -7.471, "lowest empty": 1.565}, "ωB97M-V_dipole_D": 0.61, "ωB97M-V_SMD_solvation_energy_kJ_per_mol": -258.4, "CCSD_T1_diagnostic": 0.0095, "B3LYP-D4_zero_point_energy_kJ_per_mol": 15.7, "symmetry_number": 1, "searched": {"relaxations by the learned potential": 88, "constitutions ranked by DFT": 1, "forms that DFT began to relax": 1}, "its_clusters_with_outer_waters": [{"hydrogen_bonds_given_to_the_outer_waters": 0, "hydrogen_bonds_taken_from_them": 3, "ωB97M-V_charge_on_them_e": -0.3, "ωB97M-V_chemical_potential_less_that_with_no_outer_waters_kJ_per_mol": -22.0}, {"hydrogen_bonds_given_to_the_outer_waters": 0, "hydrogen_bonds_taken_from_them": 4, "ωB97M-V_charge_on_them_e": -0.29, "ωB97M-V_chemical_potential_less_that_with_no_outer_waters_kJ_per_mol": -28.2}, {"hydrogen_bonds_given_to_the_outer_waters": 0, "hydrogen_bonds_taken_from_them": 4, "ωB97M-V_charge_on_them_e": -0.34, "ωB97M-V_chemical_potential_less_that_with_no_outer_waters_kJ_per_mol": -20.1}]}, {"species": "[Cu(HS)(H₂O)]", "spin": "singlet", "coordination_number": 2, "shape": "linear", "opposite_each_other": ["HS and H₂O"], "bonds_to_the_centre": [{"donor": "HS", "B3LYP-D4_lengths_Å": [2.159], "ωB97M-V_bond_orders": [0.47]}, {"donor": "H₂O", "B3LYP-D4_lengths_Å": [1.956], "ωB97M-V_bond_orders": [0.16]}], "ωB97M-V_charges_e": {"Cu": 0.62, "HS": -0.72, "H₂O": 0.1}, "most_positive_proton": {"on": "O", "ωB97M-V_charge_e": 0.444, "B3LYP-D4_bond_length_Å": 0.973}, "ωB97M-V_levels_eV": {"highest filled": -8.357, "lowest empty": 0.545}, "ωB97M-V_dipole_D": 10.26, "ωB97M-V_SMD_solvation_energy_kJ_per_mol": -78.6, "CCSD_T1_diagnostic": 0.0186, "B3LYP-D4_zero_point_energy_kJ_per_mol": 86.4, "symmetry_number": 1, "searched": {"relaxations by the learned potential": 132, "constitutions ranked by DFT": 7, "forms that DFT began to relax": 6}, "other_forms": [{"form": "[Cu(HS)(H₂O)₂]", "spin": "singlet", "shape": "T-shaped", "donors": {"HS": 1, "H₂O": 2}, "free_energy_above_it_with_no_outer_waters_kJ_per_mol": {"ωB97M-V": 6.1, "PBE0-D3(BJ)": 7.6, "r²SCAN-D4": 2.9, "LC-ωPBE-D3(BJ)": 8.3}}], "B3LYP-D4_harmonic_wavenumbers_cm⁻¹": "76 110 115 324 426 443 564 624 1587 2632 3737 3805", "B3LYP-D4_atoms_Å": "Cu 0.000 0.000 0.000; S -0.229 1.564 -1.470; O 0.149 -1.355 1.403; H 1.048 -1.504 1.743; H 0.575 1.017 -2.408; H -0.192 -2.236 1.171", "forms_compared_with_outer_waters": {"about": "Each is from its own search, and as DFT left it. Their free energies are by ωB97M-V and the learned potential's vibrations, and are unsure by about 10 kJ/mol. ", "forms": [{"form": "[Cu(HS)(H₂O)]", "spin": "singlet", "shape": "linear", "donors": {"HS": 1, "H₂O": 1}, "free_energy_kJ_per_mol": 0}, {"form": "[Cu(HS)(H₂O)₂]", "spin": "singlet", "shape": "T-shaped", "donors": {"HS": 1, "H₂O": 2}, "free_energy_kJ_per_mol": 22}]}, "its_clusters_with_outer_waters": [{"hydrogen_bonds_given_to_the_outer_waters": 2, "hydrogen_bonds_taken_from_them": 4, "ωB97M-V_charge_on_them_e": 0.06, "B3LYP-D4_bonds_to_the_centre_Å": {"HS": [2.17], "H₂O": [1.94]}, "ωB97M-V_chemical_potential_less_that_with_no_outer_waters_kJ_per_mol": 1.6}], "the_first_cluster's_B3LYP-D4_atoms_Å": "Cu 0.000 0.000 0.000; S -0.030 1.387 -1.669; O -0.003 -1.222 1.507; H 0.708 -0.893 2.138; H 0.538 2.428 -1.021; H 0.310 -2.134 1.193; O -2.046 0.515 2.649; H -1.550 -0.240 2.279; H -2.804 0.121 3.109; O 3.154 -2.400 3.944; H 2.641 -1.563 3.810; H 3.540 -2.338 4.831; O 3.120 0.132 -1.244; H 2.204 0.392 -1.473; H 3.083 -0.837 -1.071; O 4.727 -1.760 1.716; H 4.486 -0.809 1.654; H 4.269 -2.067 2.530; O -1.096 -2.920 3.756; H -0.903 -2.282 3.045; H -1.090 -2.389 4.567; O 0.913 -3.540 0.723; H 1.136 -3.935 1.601; H 1.772 -3.273 0.317; O 3.230 -2.538 -0.405; H 3.736 -3.143 -0.969; H 3.825 -2.332 0.367; O 0.021 1.574 4.192; H -0.167 1.469 5.137; H -0.781 1.235 3.730; O 3.648 0.803 1.343; H 3.436 0.671 0.381; H 4.097 1.659 1.407; O 1.284 -4.365 3.337; H 1.978 -3.725 3.618; H 0.441 -3.928 3.593; O 1.812 -0.193 3.130; H 1.257 0.489 3.585; H 2.437 0.284 2.534; O -2.762 2.065 0.347; H -2.036 1.870 -0.277; H -2.538 1.539 1.144"}], "run_times": ["a search by a learned potential (OrbMol-v2, with a cheap continuum), with single points by B3LYP-D4 in C-PCM water in PySCF, 3 runs (2 to 16 atoms): 18 to 95 s each on 8 vCPUs (AMD EPYC).", "relaxation of the likeliest forms by B3LYP-D4 in C-PCM water, in PySCF, 4 runs (2 to 13 atoms): 17 to 305 s each on 4 vCPUs (AMD EPYC).", "a search by a learned potential (OrbMol-v2, with a cheap continuum), with single points and forces by B3LYP-D4 in C-PCM water in PySCF, 2 runs (12 to 13 atoms): 83 to 114 s each on 8 vCPUs (AMD EPYC, Intel Xeon).", "vibrations by B3LYP-D4 in C-PCM water, in PySCF, 7 runs (2 to 13 atoms): 5 to 208 s each on 4 vCPUs (AMD EPYC, Intel Xeon).", "def2-TZVPD single points in PySCF, in four functionals in SMD water, and in ωB97M-V also in C-PCM and a vacuum, 9 runs (2 to 13 atoms): 10 to 311 s each on 4 vCPUs (AMD EPYC, Intel Xeon).", "a search of outer waters by a learned potential (OrbMol-v2, with a cheap continuum), 9 runs (38 to 49 atoms): 483 to 908 s each on 32 vCPUs (AMD EPYC).", "relaxation with outer waters by B3LYP-D4 in C-PCM water, in PySCF, 9 runs (38 to 49 atoms): 238 to 721 s each on 16 vCPUs (AMD EPYC, Intel Xeon).", "def2-TZVPD single points in PySCF, in three functionals in SMD water, 5 runs (45 to 49 atoms): 637 to 1,025 s each on 16 vCPUs (AMD EPYC).", "vibrations with outer waters by B3LYP-D4 in C-PCM water, in PySCF, 8 runs (38 to 49 atoms): 529 to 1,477 s each on 32 vCPUs (AMD EPYC, Intel Xeon).", "def2-TZVPD single points in PySCF, in three functionals in SMD water, 4 runs (38 to 42 atoms): 449 to 1,163 s each on 8 vCPUs (AMD EPYC).", "a search for forms with more bound waters by a learned potential (OrbMol-v2, with a cheap continuum), with single points by B3LYP-D4 in C-PCM water in PySCF (12 atoms): 30 s on 8 vCPUs (Intel Xeon)."]}